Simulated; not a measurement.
{"formula": "Cs2Pb2Te2Se", "space_group": "C2/m", "property": "band gap", "method": {"name": "HSE06, without phonons or spin–orbit coupling, but for the values that name the coupling", "program": "dft", "known_error": "In our tests on 56 compounds of Tl, Pb or Bi, HSE06 without spin–orbit coupling missed the measured gap by 0.5 eV on average, and was usually too wide."}, "notes": ["HSE06's band edges were sought on its k-mesh, at points where the ground state's bands lie at or near their edges, and where its own levels pointed to a narrower gap. So a place that symmetry doesn't fix is usually taken from those bands, and is only rough.", "The change that spin–orbit coupling makes to the gap is from HSE06 made self-consistent with it.", "In our tests on 16 gaps under 4 eV, HSE06 with the coupling was 0.2 eV narrower than measured on average, and it can be 1 eV narrower in an ionic crystal.", "Coordinates of k are in the reciprocal axes of the conventional cell."], "structure": {"cell": {"a": 15.085, "b": 5.712, "c": 8.272, "beta": 121.92}, "sites": [["Cs", "4i", 0.45, 0, 0.6924], ["Pb", "4i", 0.2084, 0, 0.1061], ["Te", "4i", 0.1863, 0, 0.7163], ["Se", "2a", 0, 0, 0]], "relaxed_in": "r²SCAN+rVV10", "starting_structure": "a calculated one from the Alexandria database"}, "values": {"band_gap_eV": 1.01, "gap_type": "indirect", "valence_top_at": "near k = (0, 0.58, 0)", "conduction_bottom_at": "near k = (0.56, 0, −0.64)", "least_direct_gap_eV": 1.49, "least_direct_gap_at": "near k = (1, 0.4, −0.5)", "band_gap_with_spin_orbit_eV": 0.76, "least_direct_gap_with_spin_orbit_eV": 1.14}, "ground_state": {"method": "r²SCAN+rVV10", "program": "dft", "energy_above_hull_meV_per_atom": 55, "band_gap_eV": 0.81, "band_gap_with_spin_orbit_eV": 0.59, "magnetic_order": "none"}, "run_times": {"this_property": ["HSE06 single point with band energies, 2 runs (7 atoms): 15 s (16 k-points, bands at 5 k-points) and 30 s (60 k-points, bands at 8 k-points) on 16 vCPUs (Intel Xeon).", "HSE06+SOC single point with band energies (7 atoms, 16 k-points, bands at 5 k-points): 1.9 min on 16 vCPUs (Intel Xeon).", "Together these used 42 vCPU-minutes."]}}